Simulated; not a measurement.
{"formula": "Ti5VC3", "space_group": "Cmmm", "property": "magnetic moments under pressure", "method": {"name": "r²SCAN, from cells of slightly less and more volume with the shape and atoms relaxed, at 0 K", "program": "dft", "known_error": "In our tests of r²SCAN on three strongly magnetic metals, the net moment's fall with pressure was within 12% of the measured one in two of them, but three times too small in YFe₂, and in 29 crystals whose d ln m/d ln V was 1 or more, another meta-GGA found no magnetic order in half, and typically differed by a factor of two in the rest."}, "caution": "The crystal's structure or ground state is in some doubt; see the notes after the results.", "structure": {"cell": {"a": 7.111, "b": 20.841, "c": 3.098}, "sites": [["Ti", "4g", 0.2973, 0, 0], ["Ti", "4j", 0, 0.0676, 0.5], ["Ti", "4j", 0, 0.2683, 0.5], ["Ti", "8p", 0.2023, 0.1649, 0], ["V", "4j", 0, 0.402, 0.5], ["C", "2a", 0, 0, 0], ["C", "2c", 0.5, 0, 0.5], ["C", "4i", 0, 0.3379, 0], ["C", "4j", 0, 0.168, 0.5]], "relaxed_in": "r²SCAN", "starting_structure": "a calculated one from the Alexandria database"}, "values": {"log_moment_slope_with_log_volume": 12.6, "hydrostatic_bulk_modulus_GPa": 199}, "ground_state": {"method": "r²SCAN", "program": "dft", "energy_above_hull_meV_per_atom": 58, "magnetic_order": "antiferromagnetic", "kind_of_order_is_decided_in_this_method": false}, "notes_on_the_results": {"notes": ["With 2% less and more volume (steps of 0.02 in ln V), and the shape and atoms relaxed, in the same magnetic order, the pressure changes by +4.15 and −3.81 GPa, which is a bulk modulus of 199 GPa. Each 1% of volume changes a by 0.34%, b by 0.33% and c by 0.32%.", "The integral of the spin density's size, which is 0.07 μB per atom, changes by −25.40% when squeezed and by +24.90% when stretched, so d ln m/d ln V is 12.58.", "The remaining notes are on the crystal's structure and ground state.", "The magnetic order is undecided, since the lowest states are too close to rank with confidence. Only some starts reach its moments, and DFT often gives such a metal moments that the real one lacks, so this one's may not be real."]}, "run_times": {"this_property": ["r²SCAN relaxation in a fixed cell, 7 runs (36 atoms, 192 k-points, spin-polarised): from 85 s (1 step) to 4.4 min (5 steps) on 16 vCPUs (AMD EPYC), summing to 19 min."]}}